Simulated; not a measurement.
{"formula": "ZrRh6Ge4", "space_group": "P-6m2", "property": "plasma frequency and Fermi velocity", "method": {"name": "r²SCAN", "program": "The DFT code and BoltzTraP2 26.3.1", "known_error": "In our tests on 28 metals, its plasma frequencies missed the measured ones by 13% in the median and were mostly too high, most of all in the magnets Fe and FeSn, at 1.7 and 2.6 times the measured."}, "notes": ["BoltzTraP2 interpolated the bands from 273 irreducible k-points. The sums over the Fermi surface are at 300 K, without spin–orbit coupling. The plasma frequency is Drude's, unscreened. All electrons are taken to have one mean free path λ, which isn't calculated. Correlations that make electrons heavier are left out."], "structure": {"cell": {"a": 7.152, "c": 3.737}, "sites": [["Zr", "1a", 0, 0, 0], ["Rh", "3j", 0.5333, 0.4667, 0], ["Rh", "3k", 0.1947, 0.8053, 0.5], ["Ge", "1c", "1/3", "2/3", 0], ["Ge", "3k", 0.8048, 0.1952, 0.5]], "relaxed_in": "r²SCAN", "starting_structure": "a calculated one, made by putting other elements into a structure from the Materials Project or the Crystallography Open Database and relaxing it with the learned potential PET-OMat"}, "values": {"plasma_frequency_eV": 3.09, "rms_fermi_velocity_1e5_m_per_s": 3.91, "resistivity_times_mean_free_path_1e-16_ohm_m2": 21.7, "lowest_plasma_frequency_eV": 2.75, "highest_plasma_frequency_eV": 3.68, "resistivity_times_mean_free_path_along_best_axis_1e-16_ohm_m2": 17.4, "resistivity_times_mean_free_path_along_worst_axis_1e-16_ohm_m2": 24.8}, "ground_state": {"method": "r²SCAN", "program": "dft", "energy_above_hull_meV_per_atom": 11, "magnetic_order": "none"}, "notes_on_the_results": {"notes": ["The plasma frequency is 2.75 eV in the ab plane and 3.68 along c, with a root mean square of 3.09. On their own k-mesh, these sums have 0.36 states per eV and atom at the Fermi level.", "The resistivity times λ is 24.8 × 10⁻¹⁶ Ω m² in the ab plane and 17.4 along c, with a harmonic mean of 21.7."]}, "run_times": {"this_property": ["r²SCAN single point with band energies (11 atoms, 396 k-points, bands at 56 k-points): 34 s on 4 vCPUs (AMD EPYC).", "r²SCAN single point with band energies, 4 runs (11 atoms, 396 k-points): from 12 s (bands at 120 k-points) to 32 s (bands at 320 k-points) on 16 vCPUs (AMD EPYC), summing to 96 s.", "BoltzTraP2, band interpolation and Boltzmann transport, 3 runs (11 atoms, 6 bands): from 3 s (56 irreducible k-points) to 4 s (273 irreducible k-points) on 4 vCPUs (Intel Xeon), summing to 11 s.", "Together these used 29 vCPU-minutes."]}}